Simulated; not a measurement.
{"material": "amorphous SiO₂/largely crystalline HfO₂ with an oxide layer of 75% Ti and 25% Mg", "family": "dipole layers between amorphous silica and largely crystalline hafnia", "design": {"dopant": "Mg", "codopant": "Ti", "share": 75}, "added_cations_1e14_per_cm2": {"Mg": 1.81, "Ti": 5.44}, "method": "Learned potentials made this structure. NEP89 quenched the two films, and PET-MAD relaxed them, and then, with every mass set to 25 u, melted the middle of the stack at 5000 K, held it at 3200 K for 4.5 ps, cooled it to 1400 K in 9 ps and then to 100 K, and relaxed it. r²SCAN at 500 eV (PAW, Γ point, dipole correction) then relaxed it for up to 12 steps, towards 0.12 eV/Å. Atoms tagged 0 stayed where the potentials put them, and those tagged 2 moved as one body. The undoped stacks' and crystalline oxides' values were calculated beforehand in the DFT code, with the same PAW files. A threshold shift is the vacuum step of a blank, which is the same stack with a layer of HfO₂, less this stack's.", "check_against_measurements": "This method missed its check: for six elements, differences between mean shifts were 0.32 V off, where 0.25 was allowed and predicting no change gives 0.44. That supports a large change's direction, and not its size. The other quantities are unchecked. Measured with Ti alone, in other stacks: about +0.25 V for 1 nm of its oxide (Maeng et al., Applied Physics Letters 96, 082905, 2010).", "limits": "There is no silicon channel, gate metal or fixed charge, and the layer was put at the interface by hand. The potentials have no explicit long-range electrostatics. PET-MAD's energies favour large dipoles more than r²SCAN's do, so it probably exaggerates differences between layers. The slab's free faces can set its gap. The melt's height is fixed by an assumed volume for each oxide, which the added thickness mostly repeats.", "note": "This is one small glass. Its step scatters from glass to glass by 0.6 to 1.2 V, depending on the layer, so only the mean of many is a prediction. A state's shares are as the DFT code divides it among the atoms, and another division would give other shares.", "zero_of_the_shifts": "The blank only adds HfO₂ to HfO₂, which should shift nothing, yet its vacuum step lies 0.26 ± 0.05 V from that of the stack with no layer, for an unknown cause. So the zero of these shifts is unsure by about that much, and those from the blank were mostly more negative than the measured ones. This layer's mean shift is negative from the blank and positive from the stack with no layer, so the calculation doesn't show which way it moves a threshold.", "threshold_shift_of_all_cells_V": {"mean": -0.209, "standard_error": 0.064, "cells": 125, "mean_from_the_stack_with_no_layer": 0.057}, "r2SCAN": {"vacuum_step_hafnia_less_silica_eV": -1.626, "slab_gap_eV": 2.761, "highest_filled_state_shares": {"Si": 0.04, "O": 0.94, "Hf": 0.0, "Ti": 0.01, "Mg": 0.01}, "lowest_empty_state_shares": {"Si": 0.01, "O": 0.19, "Hf": 0.01, "Ti": 0.79, "Mg": 0.0}, "threshold_shift_V": 0.359, "largest_force_left_eV_per_angstrom": 0.055, "dopants": {"Mg": {"effective_coordination_number": 3.58, "oxygen_bond_angstrom": 1.924, "share_of_its_oxygens_on_Si": 0.75, "share_of_its_oxygens_on_Hf": 0.38}, "Ti": {"effective_coordination_number": 4.09, "oxygen_bond_angstrom": 1.859, "share_of_its_oxygens_on_Si": 0.38, "share_of_its_oxygens_on_Hf": 0.67}}, "Si_O_Si_bridges": 39, "oxygens_on_one_Si": 18, "O_O_bonds": 0}, "structure_from_the_learned_potentials": {"cell_angstrom": [10.5, 10.5, 29.0], "elements": "Si O Si O O O O O O Si O O Si O O O Si O O O Si O O O Si O O O O O Si O Si Si Si Si Si Si O O O O O Si Si O O O Si O O Si O Si Si O O Si O Si O O O O Si O O O O O Si O O O O Hf O O O O Hf O O Hf O Hf Hf O O O O O Hf O Hf O Hf O Hf Hf Hf O Hf O Hf O Hf O Hf O O Hf O O Hf O Hf O O O O O O Hf Hf Hf Hf O O O O Hf O O O O O O O O O Hf O O O O O Ti O O O Ti Ti O O O O Mg Ti O Ti Mg Ti O O O", "tags": "1101011001111011100000001111101011110001110010010010100110011011100100011222211212221212111121121112121222112221121122111211122112222222111122121111111111111111111111", "positions_angstrom": [[7.796, 0.327, 14.102], [8.73, 0.678, 12.84], [9.562, 9.841, 6.649], [1.556, 4.737, 11.936], [8.583, 8.67, 6.041], [6.678, 9.801, 13.575], [7.206, 1.818, 14.618], [3.155, 3.699, 8.204], [9.185, 4.072, 5.944], [3.099, 5.008, 11.5], [10.36, 1.278, 10.917], [0.406, 7.055, 11.792], [7.469, 7.441, 9.808], [2.905, 9.26, 7.937], [2.218, 0.261, 10.069], [5.82, 2.096, 10.846], [2.543, 9.259, 9.538], [1.441, 1.63, 7.64], [7.373, 2.01, 6.124], [2.531, 6.176, 7.654], [7.741, 3.559, 6.575], [5.068, 5.57, 7.934], [2.299, 7.861, 5.714], [6.284, 1.317, 8.395], [2.163, 1.264, 16.366], [1.529, 2.841, 9.956], [9.153, 7.358, 9.871], [4.07, 3.744, 11.615], [9.74, 9.338, 11.349], [8.574, 0.166, 7.666], [8.312, 3.704, 12.153], [7.752, 3.458, 8.231], [4.163, 6.68, 13.886], [7.062, 1.865, 9.806], [5.394, 2.994, 12.133], [9.144, 0.32, 11.328], [7.122, 0.737, 7.139], [2.515, 6.272, 6.037], [0.587, 4.054, 7.66], [1.89, 10.222, 16.865], [6.646, 8.432, 10.844], [3.264, 5.605, 10.019], [2.121, 0.061, 5.736], [1.067, 1.28, 6.071], [0.231, 5.574, 12.379], [4.037, 5.784, 5.56], [10.129, 0.573, 5.737], [1.188, 8.392, 9.762], [3.575, 5.255, 8.488], [0.416, 9.106, 7.161], [4.847, 2.263, 13.504], [7.108, 8.424, 6.74], [5.638, 1.84, 17.794], [5.492, 5.781, 6.374], [1.964, 9.177, 6.611], [7.039, 5.94, 10.006], [6.721, 3.896, 12.579], [1.657, 3.068, 8.376], [7.347, 8.009, 8.3], [1.444, 1.465, 10.818], [8.147, 3.022, 10.65], [6.373, 9.893, 6.581], [3.723, 6.114, 12.471], [3.394, 1.35, 15.291], [10.383, 8.051, 10.647], [0.985, 2.749, 5.362], [1.237, 5.369, 5.488], [7.925, 0.556, 10.29], [6.233, 7.219, 6.108], [6.572, 4.59, 6.048], [0.334, 4.105, 6.059], [9.062, 3.202, 13.489], [0.798, 5.196, 16.578], [2.37, 8.177, 21.818], [0.607, 3.244, 23.633], [4.119, 7.063, 22.104], [5.865, 5.657, 21.619], [9.352, 8.377, 18.915], [6.612, 3.814, 16.175], [7.623, 0.437, 23.57], [8.544, 8.889, 17.082], [4.115, 3.248, 23.631], [0.614, 0.435, 23.575], [4.113, 1.812, 22.106], [5.593, 6.304, 17.564], [0.619, 7.06, 22.111], [7.473, 2.983, 18.321], [7.611, 3.246, 23.629], [7.029, 8.079, 15.819], [0.91, 1.941, 15.724], [2.372, 7.33, 17.398], [6.98, 9.687, 18.243], [9.362, 4.396, 23.206], [8.692, 6.673, 17.2], [4.071, 3.265, 18.481], [2.358, 0.4, 21.621], [9.229, 6.298, 19.231], [0.154, 5.754, 13.969], [5.741, 6.039, 19.482], [2.361, 4.395, 23.206], [2.566, 0.501, 19.436], [5.863, 2.928, 21.811], [2.143, 8.642, 15.647], [4.112, 5.687, 23.572], [0.609, 1.81, 22.104], [4.125, 8.496, 23.633], [6.758, 6.04, 16.035], [0.613, 6.622, 19.931], [5.864, 4.397, 23.2], [7.619, 8.496, 23.63], [5.87, 8.18, 21.809], [2.745, 5.42, 16.633], [0.687, 1.294, 19.93], [9.362, 5.656, 21.625], [2.3, 7.42, 19.33], [4.307, 9.986, 19.152], [9.372, 9.648, 23.202], [9.373, 8.178, 21.817], [3.958, 1.936, 20.014], [8.82, 2.673, 16.711], [7.469, 6.89, 19.974], [0.624, 8.493, 23.638], [8.446, 5.262, 15.132], [5.308, 2.165, 15.558], [10.015, 10.149, 19.676], [7.614, 1.812, 22.1], [5.872, 9.645, 23.201], [8.56, 4.468, 18.921], [3.932, 3.735, 16.446], [5.866, 0.403, 21.619], [7.61, 5.689, 23.578], [7.619, 7.063, 22.105], [4.116, 0.437, 23.574], [2.36, 2.924, 21.821], [9.368, 0.403, 21.614], [2.355, 5.652, 21.623], [1.397, 9.263, 19.52], [7.463, 1.582, 19.752], [3.106, 5.033, 18.605], [4.161, 7.14, 20.008], [0.613, 5.685, 23.583], [2.37, 9.646, 23.206], [9.541, 0.102, 17.854], [9.361, 2.93, 21.812], [0.042, 7.98, 15.829], [4.115, 8.624, 15.855], [3.803, 8.661, 10.403], [3.201, 0.753, 13.373], [5.362, 5.928, 14.647], [2.643, 1.856, 17.839], [2.299, 9.796, 14.006], [8.224, 3.384, 15.158], [5.645, 9.122, 15.085], [9.342, 4.935, 11.684], [5.837, 4.066, 19.122], [5.682, 0.23, 15.803], [4.775, 8.13, 13.413], [8.361, 4.701, 9.558], [10.102, 6.197, 15.653], [2.076, 1.642, 12.298], [5.082, 8.936, 11.681], [9.859, 1.093, 16.272], [5.93, 0.319, 19.09], [4.394, 0.015, 12.222], [2.849, 6.606, 14.88], [8.669, 10.288, 15.387]]}, "structure_after_r2SCAN": {"cell_angstrom": [10.5, 10.5, 29.0], "elements": "Si O Si O O O O O O Si O O Si O O O Si O O O Si O O O Si O O O O O Si O Si Si Si Si Si Si O O O O O Si Si O O O Si O O Si O Si Si O O Si O Si O O O O Si O O O O O Si O O O O Hf O O O O Hf O O Hf O Hf Hf O O O O O Hf O Hf O Hf O Hf Hf Hf O Hf O Hf O Hf O Hf O O Hf O O Hf O Hf O O O O O O Hf Hf Hf Hf O O O O Hf O O O O O O O O O Hf O O O O O Ti O O O Ti Ti O O O O Mg Ti O Ti Mg Ti O O O", "tags": "1101011001111011100000001111101011110001110010010010100110011011100100011222211212221212111121121112121222112221121122111211122112222222111122121111111111111111111111", "positions_angstrom": [[7.685, 0.122, 14.0], [8.71, 0.468, 12.814], [9.562, 9.841, 6.649], [1.452, 4.562, 11.857], [8.583, 8.67, 6.041], [6.555, 9.624, 13.429], [7.104, 1.62, 14.488], [3.155, 3.699, 8.204], [9.185, 4.072, 5.944], [2.996, 4.86, 11.438], [10.28, 1.18, 10.835], [0.366, 6.897, 11.718], [7.443, 7.378, 9.784], [2.905, 9.26, 7.937], [2.172, 0.188, 10.076], [5.74, 1.87, 10.918], [2.538, 9.203, 9.531], [1.441, 1.63, 7.64], [7.373, 2.01, 6.124], [2.531, 6.176, 7.654], [7.741, 3.559, 6.575], [5.068, 5.57, 7.934], [2.299, 7.861, 5.714], [6.284, 1.317, 8.395], [2.07, 1.068, 16.339], [1.499, 2.778, 9.945], [9.135, 7.235, 9.816], [3.996, 3.609, 11.501], [9.748, 9.209, 11.284], [8.574, 0.166, 7.666], [8.198, 3.579, 12.101], [7.752, 3.458, 8.231], [4.046, 6.528, 13.838], [6.982, 1.703, 9.87], [5.281, 2.866, 12.121], [9.117, 0.173, 11.288], [7.122, 0.737, 7.139], [2.515, 6.272, 6.037], [0.587, 4.054, 7.66], [1.919, 10.036, 16.953], [6.642, 8.363, 10.851], [3.201, 5.569, 10.012], [2.121, 0.061, 5.736], [1.067, 1.28, 6.071], [0.15, 5.425, 12.303], [4.037, 5.784, 5.56], [10.129, 0.573, 5.737], [1.214, 8.28, 9.741], [3.575, 5.255, 8.488], [0.416, 9.106, 7.161], [4.705, 2.2, 13.498], [7.108, 8.424, 6.74], [5.546, 1.615, 17.701], [5.492, 5.781, 6.374], [1.964, 9.177, 6.611], [6.977, 5.892, 10.001], [6.614, 3.784, 12.538], [1.657, 3.068, 8.376], [7.347, 8.009, 8.3], [1.368, 1.392, 10.788], [8.027, 2.886, 10.616], [6.373, 9.893, 6.581], [3.563, 5.927, 12.468], [3.325, 1.156, 15.302], [10.382, 7.92, 10.578], [0.985, 2.749, 5.362], [1.237, 5.369, 5.488], [7.85, 0.39, 10.304], [6.233, 7.219, 6.108], [6.572, 4.59, 6.048], [0.334, 4.105, 6.059], [8.969, 3.02, 13.396], [0.735, 5.028, 16.516], [2.314, 7.871, 21.684], [0.551, 2.938, 23.5], [4.063, 6.757, 21.971], [5.809, 5.351, 21.486], [9.274, 8.109, 18.803], [6.522, 3.618, 16.061], [7.567, 0.131, 23.436], [8.432, 8.654, 16.992], [4.059, 2.942, 23.498], [0.558, 0.129, 23.442], [4.057, 1.506, 21.973], [5.493, 6.063, 17.45], [0.563, 6.754, 21.978], [7.38, 2.725, 18.227], [7.555, 2.94, 23.496], [6.92, 7.863, 15.72], [0.806, 1.627, 15.616], [2.33, 7.14, 17.347], [6.891, 9.463, 18.198], [9.306, 4.09, 23.073], [8.586, 6.448, 17.083], [3.978, 3.05, 18.411], [2.302, 0.094, 21.488], [9.18, 6.035, 19.098], [0.076, 5.594, 13.895], [5.703, 5.789, 19.364], [2.305, 4.089, 23.073], [2.469, 0.223, 19.25], [5.807, 2.622, 21.678], [2.039, 8.461, 15.647], [4.056, 5.381, 23.439], [0.553, 1.504, 21.971], [4.069, 8.19, 23.5], [6.669, 5.824, 15.926], [0.548, 6.34, 19.807], [5.808, 4.091, 23.067], [7.563, 8.19, 23.497], [5.814, 7.874, 21.676], [2.699, 5.243, 16.572], [0.624, 1.002, 19.809], [9.306, 5.35, 21.492], [2.255, 7.143, 19.277], [4.224, 9.692, 19.054], [9.316, 9.342, 23.069], [9.317, 7.872, 21.684], [3.915, 1.624, 19.874], [8.702, 2.418, 16.602], [7.428, 6.622, 19.852], [0.568, 8.187, 23.505], [8.372, 5.046, 15.046], [5.23, 1.98, 15.494], [9.939, 9.863, 19.554], [7.558, 1.506, 21.967], [5.816, 9.339, 23.068], [8.471, 4.227, 18.769], [3.869, 3.55, 16.392], [5.81, 0.097, 21.486], [7.554, 5.383, 23.445], [7.563, 6.757, 21.972], [4.06, 0.131, 23.441], [2.304, 2.618, 21.688], [9.312, 0.097, 21.481], [2.299, 5.346, 21.49], [1.318, 8.976, 19.42], [7.4, 1.347, 19.666], [3.021, 4.827, 18.539], [4.133, 6.875, 19.898], [0.557, 5.379, 23.45], [2.314, 9.34, 23.073], [9.472, -0.167, 17.73], [9.305, 2.624, 21.679], [-0.036, 7.791, 15.806], [4.023, 8.465, 15.772], [3.824, 8.635, 10.389], [3.009, 0.609, 13.397], [5.238, 5.746, 14.576], [2.48, 1.743, 17.783], [2.097, 9.66, 14.046], [8.13, 3.179, 15.06], [5.55, 8.934, 14.996], [9.238, 4.804, 11.629], [5.764, 3.824, 19.018], [5.648, 0.033, 15.708], [4.678, 7.953, 13.336], [8.322, 4.659, 9.562], [10.023, 6.002, 15.588], [1.932, 1.547, 12.3], [5.083, 8.88, 11.694], [9.718, 0.841, 16.151], [5.807, 0.073, 19.043], [4.234, -0.117, 12.328], [2.739, 6.476, 14.841], [8.516, 10.044, 15.291]]}, "run_times": ["melt and quench of 2 cells with the learned potential PET-MAD, 64 runs (166 atoms): 2,293 to 5,733 s each on 4 vCPUs (AMD EPYC, Intel Xeon).", "r²SCAN relaxation, 127 runs (166 atoms): 90 to 1,188 s each on 16 vCPUs (AMD EPYC, Intel Xeon).", "HSE06 single point, 4 runs (166 atoms): 429 to 590 s each on 16 vCPUs (AMD EPYC)."]}